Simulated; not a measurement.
{"formula": "Hf2ON2", "space_group": "P1", "property": "self-trapping of a carrier as a small polaron", "of": {"carrier": "electron"}, "method": {"name": "r²SCAN supercell at one k-point, searched from several distortions in PBEsol, with the carrier's self-interaction avoided by taking its energy from an orbital of the distorted, neutral cell and its forces from a run with a twentieth of it", "program": "VASP 6.6.1, with our DFT code for the permittivities", "known_error": "In 34 cases in oxides and halides, of which only three were free holes, it agreed with measurement on whether a carrier traps itself."}, "notes": ["Only a few of the crystal's bonds and sites were distorted, so a trap elsewhere isn't ruled out.", "The values leave out spin–orbit coupling.", "The remaining notes are on the crystal's structure and ground state.", "The gap in r²SCAN is typically 20 to 30% too narrow, by our tests."], "caution": "Some of these results are doubtful; see the notes after them.", "structure": {"cell": {"a": 8.689, "b": 8.705, "c": 8.704, "alpha": 109.6, "beta": 109.45, "gamma": 109.24}, "sites": [["Hf", "1a", 0, 0, 0], ["Hf", "1a", 0.0036, 0.509, 0.5024], ["Hf", "1a", 0.0485, 0.2622, 0.7332], ["Hf", "1a", 0.2193, 0.4714, 0.1884], ["Hf", "1a", 0.2426, 0.21, 0.4716], ["Hf", "1a", 0.2614, 0.7278, 0.9696], ["Hf", "1a", 0.2842, 0.9717, 0.7633], ["Hf", "1a", 0.4716, 0.1842, 0.2251], ["Hf", "1a", 0.4976, 0.427, 0.9391], ["Hf", "1a", 0.5028, 0.9376, 0.4332], ["Hf", "1a", 0.5329, 0.755, 0.7152], ["Hf", "1a", 0.7135, 0.4679, 0.6879], ["Hf", "1a", 0.7543, 0.712, 0.4826], ["Hf", "1a", 0.7638, 0.2411, 0.983], ["Hf", "1a", 0.7929, 0.9817, 0.2628], ["Hf", "1a", 0.966, 0.6921, 0.2267], ["O", "1a", 0.2181, 0.737, 0.2147], ["O", "1a", 0.2675, 0.2728, 0.2509], ["O", "1a", 0.4764, 0.4942, 0.7071], ["O", "1a", 0.5198, 0.995, 0.7045], ["O", "1a", 0.7063, 0.6915, 0.2039], ["O", "1a", 0.7351, 0.9845, 0.0087], ["O", "1a", 0.7841, 0.9939, 0.5165], ["O", "1a", 0.9798, 0.4867, 0.7519], ["N", "1a", 0.0088, 0.2545, 0.4631], ["N", "1a", 0.023, 0.7732, 0.5079], ["N", "1a", 0.0232, 0.9498, 0.2317], ["N", "1a", 0.2067, 0.9504, 0.9643], ["N", "1a", 0.2442, 0.1803, 0.7019], ["N", "1a", 0.2885, 0.71, 0.7361], ["N", "1a", 0.2988, 0.4987, 0.9874], ["N", "1a", 0.4777, 0.6789, 0.4401], ["N", "1a", 0.4879, 0.1847, 0.4888], ["N", "1a", 0.5248, 0.9567, 0.2013], ["N", "1a", 0.5279, 0.2348, 0.0209], ["N", "1a", 0.7202, 0.4496, 0.4306], ["N", "1a", 0.7634, 0.4649, 0.9413], ["N", "1a", 0.7921, 0.7531, 0.7483], ["N", "1a", 0.9758, 0.2032, 0.9232], ["N", "1a", 0.9959, 0.4529, 0.2464]], "relaxed_in": "r²SCAN", "starting_structure": "a calculated one from the Materials Project"}, "values": {"trapping_energy_eV": 0.0}, "ground_state": {"method": "r²SCAN", "program": "our DFT code", "energy_above_hull_meV_per_atom": 0, "magnetic_order": "none"}, "notes_on_the_results": {"notes": ["The supercell has 80 atoms, and its images lie 10.0 Å apart. In that cell, at one mean-value k-point, away from Γ, VASP relaxed four starting distortions with PBEsol, in which none bound the electron, and then the likeliest of them with r²SCAN. In r²SCAN, at that k-point, the undistorted cell's lowest empty orbital is 89% on Hf and 7% on N, counting only what lies within spheres about the atoms, which would miss much of it if it is s-like.", "No self-trapped electron was found. From the likeliest starting structure it spread too far to count as localised in both functionals, even when the forces that it exerts on the atoms were artificially increased. So the trapping energy is given as 0. A large polaron, wider than the cell, isn't ruled out.", "A starting distortion around a single atom was calculated for Hf, and for no other element. A lower state may have been missed, since the starting structures covered three of the 16 sites of Hf.", "Another form of this crystal is 2 meV per atom lower, so this one may be unstable to a distortion that this supercell can't hold."]}, "run_times": {"this_property": ["Our DFT code, r²SCAN single point (40 atoms, 3×3×3 k-mesh): 23 s on 16 vCPUs (AMD EPYC).", "Our DFT code, r²SCAN DFPT Γ-point phonons, permittivity and Born charges with their ground state (40 atoms, 3×3×3 k-mesh, further k-points of its own for the field's response): 11 min on 16 vCPUs (AMD EPYC).", "pydefect, finite-size charge corrections, 2 runs: 4 s each on 4 vCPUs (AMD EPYC)."]}}